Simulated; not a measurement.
{"formula": "Sr2GaTaO6", "space_group": "I4/m", "property": "point defect", "of": {"defect": "Li on Sr's site"}, "method": {"name": "DD-RSH-CAM supercell at one k-point, with the atoms held where r²SCAN left them after a search in PBEsol, and corrected for its size", "program": "VASP 6.6.1, with our DFT code for the band gap and the permittivities, and pydefect 0.10.1 for the correction", "known_error": "Four deep acceptors' levels were 0.4 to 1.2 eV deeper than measured."}, "notes": ["Charges from +1 to −1 were calculated, in a supercell of 60 atoms whose images lie 9.6 Å apart. There, at one mean-value k-point, away from Γ, VASP relaxed eleven defect structures with PBEsol, and then, with r²SCAN, the best at each charge that the defect held. A relaxation stops, often at its first step in the second functional, once it is predicted to gain under 4 meV more in the first or 8 meV in the second, and that gain is counted. One that runs out of steps may have up to 50 meV left. The size correction (after Kumagai and Oba) uses a static permittivity of 25 to 27 by axis.", "This Li has no valence electron left to give once the defect's charge is −1, so at +1 the further holes are on the host's atoms. Only the nearest neighbours are listed, so longer bonds may be left out.", "The remaining notes are on the crystal's structure and ground state.", "In a wide-gap oxide of Ti, V, Nb, Ta, Mo or W, the gap in r²SCAN is typically 0 to 15% below the measured edge of absorption, by our tests.", "With spin–orbit coupling a gap in r²SCAN is usually too narrow, so it needn't be nearer the real one than the gap without."], "caution": "Some of these results are doubtful; see the notes after them.", "structure": {"cell": {"a": 5.561, "c": 7.927}, "sites": [["Sr", "4d", 0, 0.5, 0.25], ["Ga", "2a", 0, 0, 0], ["Ta", "2b", 0, 0, 0.5], ["O", "4e", 0, 0, 0.2503], ["O", "8h", 0.2222, 0.2777, 0]], "relaxed_in": "r²SCAN", "starting_structure": "a measured one from the Crystallography Open Database"}, "values": {"host_band_gap_eV": 6.97, "stable_charges": [1, -1], "further_charges_may_be_stable": true, "transition_levels": [{"charges": "+1/-1", "above_valence_band_eV": 1.57, "below_conduction_band_eV": 5.41}]}, "ground_state": {"method": "r²SCAN", "program": "our DFT code", "energy_above_hull_meV_per_atom": 0, "magnetic_order": "none"}, "notes_on_the_results": {"notes": ["VASP then ran DD-RSH-CAM on three of the defect's structures and on the perfect cell, with the atoms held. Those are the states that were stable in r²SCAN or might become so, and the hybrid hasn't tested any other charge. The valence-band top is the perfect cell's highest level, moved by r²SCAN's step from its k-point to the true top, and the gap of 7.0 eV is DD-RSH-CAM's by our DFT code. These values leave out spin–orbit coupling, which narrows the ground state's gap by 0.11 eV. DD-RSH-CAM's share of exact exchange falls from 100% at short range to 24% at long range, which is the inverse of the crystal's electronic permittivity, and is half way between at 0.3 Å. Where a band edge is made of d levels whose shell isn't full, DD-RSH-CAM's gap can be far too wide: by 1 to 3 eV in the monoxides from MnO to NiO (Liu et al., 2020, J. Phys.: Condens. Matter 32, 015502). In our tests it is 0.7 eV too wide in TiO₂, whose shell is empty, and in LiCoO₂, whose cobalt has no moment, it is 6.5 eV where HSE06 gives 4.2.", "As the Fermi level rises through the gap, the defect's charge goes from +1 to −1. (+1/−1) lies 1.57 eV above the valence-band top and 5.41 eV below the conduction-band bottom. It takes more than one electron at once, but there the charge 0 lies 0.06 eV higher, so near that a negative U isn't shown.", "Counting from the valence-band top, the study from r²SCAN's energies, in HSE06's gap of 5.7 eV, has (+1/0) unsettled at 0.53 eV; (0/−1) at 0.74 eV. That puts (0/−1) 4.93 eV below HSE06's conduction-band bottom. That study's energy at a charge of 0 isn't plain r²SCAN's, whose self-interaction tends to spread a carrier. The trapped hole's energy is taken from its orbital, as calculated in the same structure without that carrier.", "At a charge of −1, it has 6 O at 2.03 to 2.81 Å, where Sr had 12 O at 2.64 to 2.95 Å (of which 6 O are now 3.17 to 3.65 Å away), and lies 0.8 Å off the site. At a charge of +1, it has 9 O at 2.09 to 2.98 Å, where Sr had 12 O at 2.64 to 2.95 Å (of which 3 O are now 3.30 to 3.51 Å away), and lies 0.6 Å off the site, and one O atom has moved 1.6 Å off its site, and two O have formed a bond of 1.51 Å.", "At a charge of +1, DD-RSH-CAM leaves a force of 1.1 eV/Å, net of any in the perfect cell, on an atom, so that state might gain up to some tenths of an eV by relaxing. With self-interaction taken out, the study in r²SCAN traps a hole 0.74 eV from the valence-band top, at a charge of 0. Methods can differ by half an eV or more on such a carrier, even on one structure."]}, "run_times": {"this_property": ["Our DFT code, r²SCAN DFPT permittivity and Born charges with their ground state (10 atoms, 4×4×4 k-mesh, further k-points of its own for the field's response): 18 s on 16 vCPUs (Intel Xeon).", "Our DFT code, RPA@r²SCAN dielectric matrix at one q-point with its ground state (10 atoms, 4 k-points, 1,100 empty bands, 150 eV screening cutoff): 12 s on 16 vCPUs (AMD EPYC).", "Our DFT code, DD-RSH-CAM single point (10 atoms, 4×4×4 k-mesh): 23 s on 16 vCPUs (AMD EPYC).", "Our DFT code, DD-RSH-CAM's screened stand-in single point with band energies (10 atoms, 4×4×4 k-mesh, bands at 3 k-points): 36 s on 16 vCPUs (AMD EPYC).", "Our DFT code, HSE06 single point with band energies (10 atoms, 4×4×4 k-mesh, bands at 3 k-points): 24 s on 16 vCPUs (AMD EPYC).", "Our DFT code, r²SCAN single point with band energies (10 atoms, 6×6×6 k-mesh, bands at 4 k-points): 11 s on 4 vCPUs (AMD EPYC).", "Our DFT code, r²SCAN DFPT Γ-point phonons, permittivity and Born charges with their ground state (10 atoms, 4×4×4 k-mesh, further k-points of its own for the field's response): 21 s on 16 vCPUs (Intel Xeon).", "pydefect, finite-size charge corrections, 27 runs: 1 to 4 s each on 4 vCPUs (AMD EPYC), summing to 64 s.", "Its runs, timed or not, include those on the perfect crystal, and the semilocal search for the defect's structures."]}}